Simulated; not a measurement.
{"formula": "SrCa2WN4", "space_group": "Pmn2_1", "property": "second-order optical susceptibility", "method": {"name": "r²SCAN perturbation theory to third order, for the electrons at low frequency with the ions held", "program": "The DFT code, with our own scripts for the figures over directions", "known_error": "In our tests on 17 crystals with gaps over 1.5 eV in r²SCAN, a main entry was typically 15% from the one measured with infrared light and at worst 3 times it, in NaNO₂, and small entries were far rougher."}, "notes": ["The response has local fields but no excitons, and keeps r²SCAN's own gap, which is about 3.2 eV on its k-mesh, though a mesh can miss the band edges.", "d is half of χ⁽²⁾, in Voigt's notation with x, y and z along a, b and c. Symmetry, and Kleinman's at low frequency, gives the entries that aren't listed, and all change sign in the inverted crystal.", "A powder's d is Kurtz and Perry's root mean square over orientations, which ignores phase matching. The largest d is a size, without its sign.", "Miller's ratio is the powder's d over the cube of the mean linear susceptibility.", "The values leave out spin–orbit coupling.", "The remaining notes are on the crystal's structure and ground state.", "The gap in r²SCAN is typically 20 to 30% too narrow, by our tests."], "caution": "The crystal's structure or ground state is in some doubt; see the notes after the results.", "structure": {"cell": {"a": 7.8, "b": 6.479, "c": 5.544}, "sites": [["Sr", "2a", 0, 0.1552, 0], ["Ca", "4b", 0.245, 0.3265, 0.4922], ["W", "2a", 0, 0.8149, 0.4651], ["N", "2a", 0, 0.1023, 0.5287], ["N", "2a", 0, 0.7974, 0.1324], ["N", "4b", 0.2031, 0.6826, 0.5658]], "relaxed_in": "r²SCAN", "starting_structure": "a calculated one from the Alexandria database"}, "values": {"powder_d_pm_per_V": 4.86, "largest_d_with_pump_and_harmonic_polarised_alike_pm_per_V": 6.64, "light_polarised_for_that_d": "along c", "d_pm_per_V": {"d33": -6.64, "d31": 5.63, "d32": 4.24}, "refractive_indices_for_light_polarised": {"along a": 2.161, "along b": 2.138, "along c": 2.166}, "miller_ratio_pm_per_V": 0.1}, "ground_state": {"method": "r²SCAN", "program": "dft", "energy_above_hull_meV_per_atom": 18, "magnetic_order": "none"}, "notes_on_the_results": {"notes": ["The remaining notes are on the crystal's structure and ground state.", "The crystal lies 18 meV per atom above another structure of this formula, a measured one (COD 7222546) in space group Pbca."]}, "run_times": {"this_property": ["r²SCAN DFPT Raman tensors and χ⁽²⁾ with their ground state (16 atoms, 18 k-points, 48-point k-mesh for the density and further k-points of its own for the field's response): 2.0 min on 16 vCPUs (Intel Xeon)."]}}